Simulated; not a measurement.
{"series": "The ions of ReX, in the gas", "what_changes": "the ligand X", "about": "These values are gathered from the members' own records, and the series may have further members that aren't given here. A pair of members is compared in the methods that have both. The methods disagree on it if two put it in opposite orders, each by more than any stated margin, and it's otherwise too close to tell if one is within that margin. Signs are counted likewise. A percentage is null where the mean size is within the margin. Agreement between methods doesn't show that they're right.", "quantities": [{"quantity": "the vertical ionisation energy, in eV", "methods_and_checks": ["Single points in PySCF, in a triple-zeta basis with diffuse functions (quadruple zeta for CCSD(T)), on ωB97X-D3(BJ) structures, with a shared spin–orbit shift and, unless the value is vertical, zero-point energy. A member may never have been made. The check that follows covers only the members that are marked as within it. On 24 measured vertical ionisation energies of transition metals' compounds (d⁰ and d¹⁰ halides and oxides, metallocenes and two carbonyls), ωB97M-V is off by a mean of 0.22 eV (2.3%), which passes the limit of 5% that was set beforehand, as do its trends."], "members": [{"member": "ReH (X = H)", "ωB97M-V": 7.61, "PBE0-D3(BJ)": 7.27, "r²SCAN-D4": 7.2, "B2GP-PLYP-D3(BJ)": 7.46, "CCSD(T)": 7.38}, {"member": "ReMe (X = Me)", "note": "It's within the check.", "ωB97M-V": 7.29, "PBE0-D3(BJ)": 6.91, "r²SCAN-D4": 6.82, "B2GP-PLYP-D3(BJ)": 7.15, "CCSD(T)": 7.09}, {"member": "ReF (X = F)", "note": "The methods disagree on the spin of ReF: the septet is lower in r²SCAN-D4, by up to 0.07 eV. The relaxed ReF is taken as the quintet in every method. The spin–orbit shift, which is only rough for a transition metal's ions, is 0.29 eV for this value.", "ωB97M-V": 8.45, "PBE0-D3(BJ)": 8.09, "r²SCAN-D4": 7.99, "B2GP-PLYP-D3(BJ)": 8.3, "CCSD(T)": 8.25}, {"member": "ReCl (X = Cl)", "note": "The methods disagree on the spin of ReCl: in CCSD(T) the septet, at the anion's structure, is 0.11 eV below the relaxed quintet that is given, in electronic energy. The methods disagree on the spin of ReCl: the septet is lower in PBE0-D3(BJ) and r²SCAN-D4, by up to 0.31 eV. The relaxed ReCl is taken as the quintet in every method. The spin–orbit shift, which is only rough for a transition metal's ions, is 0.30 eV for this value.", "ωB97M-V": 8.15, "PBE0-D3(BJ)": 7.77, "r²SCAN-D4": 7.68, "B2GP-PLYP-D3(BJ)": 7.97, "CCSD(T)": 7.93}, {"member": "ReBr (X = Br)", "note": "The methods disagree on the spin of ReBr: the quintet is lower in ωB97M-V, by up to 0.07 eV. The relaxed ReBr is taken as the septet in every method.", "ωB97M-V": 7.89, "PBE0-D3(BJ)": 7.86, "r²SCAN-D4": 7.91, "B2GP-PLYP-D3(BJ)": 7.81, "CCSD(T)": 7.92}, {"member": "ReI (X = I)", "note": "The quintet of ReI lies too close to its septet to be sure of its spin.", "ωB97M-V": 7.62, "PBE0-D3(BJ)": 7.57, "r²SCAN-D4": 7.6, "B2GP-PLYP-D3(BJ)": 7.51, "CCSD(T)": 7.61}, {"member": "Re(NH2) (X = NH2, amido)", "ωB97M-V": 7.39, "PBE0-D3(BJ)": 7.02, "r²SCAN-D4": 6.94, "B2GP-PLYP-D3(BJ)": 7.24, "CCSD(T)": 7.22}, {"member": "Re(NMe2) (X = NMe2, dimethylamido)", "ωB97M-V": 6.98, "PBE0-D3(BJ)": 6.56, "r²SCAN-D4": 6.46, "B2GP-PLYP-D3(BJ)": 6.79, "CCSD(T)": 6.83}, {"member": "Re(OH) (X = OH, hydroxo)", "ωB97M-V": 8.0, "PBE0-D3(BJ)": 7.63, "r²SCAN-D4": 7.54, "B2GP-PLYP-D3(BJ)": 7.85, "CCSD(T)": 7.81}, {"member": "Re(OMe) (X = OMe, methoxo)", "ωB97M-V": 7.51, "PBE0-D3(BJ)": 7.1, "r²SCAN-D4": 6.99, "B2GP-PLYP-D3(BJ)": 7.33, "CCSD(T)": 7.33}], "agreement": {"margin": 0.05, "all methods": {"on_each_member's_sign": {"agree": 10, "disagree": 0}, "on_each_pair's_order": {"agree": 39, "disagree": 3, "too_close_to_tell": 3}}, "PBE0-D3(BJ) against ωB97M-V": {"on_each_member's_sign": {"agree": 10, "disagree": 0}, "on_each_pair's_order": {"agree": 42, "disagree": 2, "too_close_to_tell": 1}, "mean_difference": -0.311, "mean_absolute_difference_as_percent_of_the_mean_size": 4.0, "mean_absolute_difference_in_changes_between_members_as_percent_of_their_mean_size": 26.8}, "r²SCAN-D4 against ωB97M-V": {"on_each_member's_sign": {"agree": 10, "disagree": 0}, "on_each_pair's_order": {"agree": 40, "disagree": 3, "too_close_to_tell": 2}, "mean_difference": -0.376, "mean_absolute_difference_as_percent_of_the_mean_size": 4.9, "mean_absolute_difference_in_changes_between_members_as_percent_of_their_mean_size": 37.2}, "B2GP-PLYP-D3(BJ) against ωB97M-V": {"on_each_member's_sign": {"agree": 10, "disagree": 0}, "on_each_pair's_order": {"agree": 43, "disagree": 0, "too_close_to_tell": 2}, "mean_difference": -0.148, "mean_absolute_difference_as_percent_of_the_mean_size": 1.9, "mean_absolute_difference_in_changes_between_members_as_percent_of_their_mean_size": 7.2}, "CCSD(T) against ωB97M-V": {"on_each_member's_sign": {"agree": 10, "disagree": 0}, "on_each_pair's_order": {"agree": 41, "disagree": 1, "too_close_to_tell": 3}, "mean_difference": -0.152, "mean_absolute_difference_as_percent_of_the_mean_size": 2.1, "mean_absolute_difference_in_changes_between_members_as_percent_of_their_mean_size": 17.7}}}, {"quantity": "the adiabatic ionisation energy, in eV", "methods_and_checks": ["Single points in PySCF, in a triple-zeta basis with diffuse functions (quadruple zeta for CCSD(T)), on ωB97X-D3(BJ) structures, with a shared spin–orbit shift and, unless the value is vertical, zero-point energy. A member may never have been made. Each ion has the lowest form that any start reached. Other isomers weren't searched for, and may lie lower. The check that follows covers only the members that are marked as within it. On 23 measured adiabatic ionisation energies of transition metals' compounds (small oxides, carbonyls, Cp compounds and three monofluorides), ωB97M-V is off by a mean of 0.22 eV (2.9%), which passes the limit of 5% that was set beforehand, as do its trends."], "members": [{"member": "ReH (X = H)", "ωB97M-V": 7.61, "PBE0-D3(BJ)": 7.27, "r²SCAN-D4": 7.2, "B2GP-PLYP-D3(BJ)": 7.46, "CCSD(T)": 7.38}, {"member": "ReMe (X = Me)", "ωB97M-V": 7.29, "PBE0-D3(BJ)": 6.91, "r²SCAN-D4": 6.82, "B2GP-PLYP-D3(BJ)": 7.15, "CCSD(T)": 7.1}, {"member": "ReF (X = F)", "note": "The methods disagree on the spin of ReF: the septet is lower in r²SCAN-D4, by up to 0.07 eV. The relaxed ReF is taken as the quintet in every method. The spin–orbit shift, which is only rough for a transition metal's ions, is 0.28 eV for this value.", "ωB97M-V": 8.43, "PBE0-D3(BJ)": 8.06, "r²SCAN-D4": 7.96, "B2GP-PLYP-D3(BJ)": 8.28, "CCSD(T)": 8.24}, {"member": "ReCl (X = Cl)", "note": "The methods disagree on the spin of ReCl: in CCSD(T) the septet, at the anion's structure, is 0.11 eV below the relaxed quintet that is given, in electronic energy. The methods disagree on the spin of ReCl: the septet is lower in PBE0-D3(BJ) and r²SCAN-D4, by up to 0.31 eV. The relaxed ReCl is taken as the quintet in every method. The spin–orbit shift, which is only rough for a transition metal's ions, is 0.29 eV for this value.", "ωB97M-V": 8.14, "PBE0-D3(BJ)": 7.75, "r²SCAN-D4": 7.66, "B2GP-PLYP-D3(BJ)": 7.96, "CCSD(T)": 7.92}, {"member": "ReBr (X = Br)", "note": "The methods disagree on the spin of ReBr: the quintet is lower in ωB97M-V, by up to 0.07 eV. The relaxed ReBr is taken as the septet in every method.", "ωB97M-V": 7.62, "PBE0-D3(BJ)": 7.58, "r²SCAN-D4": 7.61, "B2GP-PLYP-D3(BJ)": 7.54, "CCSD(T)": 7.71}, {"member": "ReI (X = I)", "note": "The quintet of ReI lies too close to its septet to be sure of its spin.", "ωB97M-V": 7.49, "PBE0-D3(BJ)": 7.43, "r²SCAN-D4": 7.45, "B2GP-PLYP-D3(BJ)": 7.37, "CCSD(T)": 7.52}, {"member": "Re(NH2) (X = NH2, amido)", "ωB97M-V": 7.34, "PBE0-D3(BJ)": 6.97, "r²SCAN-D4": 6.91, "B2GP-PLYP-D3(BJ)": 7.2, "CCSD(T)": 7.2}, {"member": "Re(NMe2) (X = NMe2, dimethylamido)", "note": "The quartet of Re(NMe2)⁺ lies too close to its sextet to be sure of its spin.", "ωB97M-V": 6.95, "PBE0-D3(BJ)": 6.53, "r²SCAN-D4": 6.43, "B2GP-PLYP-D3(BJ)": 6.76, "CCSD(T)": 6.81}, {"member": "Re(OH) (X = OH, hydroxo)", "ωB97M-V": 7.94, "PBE0-D3(BJ)": 7.57, "r²SCAN-D4": 7.5, "B2GP-PLYP-D3(BJ)": 7.8, "CCSD(T)": 7.78}, {"member": "Re(OMe) (X = OMe, methoxo)", "ωB97M-V": 7.44, "PBE0-D3(BJ)": 7.05, "r²SCAN-D4": 6.94, "B2GP-PLYP-D3(BJ)": 7.26, "CCSD(T)": 7.29}], "agreement": {"margin": 0.05, "all methods": {"on_each_member's_sign": {"agree": 10, "disagree": 0}, "on_each_pair's_order": {"agree": 37, "disagree": 2, "too_close_to_tell": 6}}, "PBE0-D3(BJ) against ωB97M-V": {"on_each_member's_sign": {"agree": 10, "disagree": 0}, "on_each_pair's_order": {"agree": 40, "disagree": 1, "too_close_to_tell": 4}, "mean_difference": -0.313, "mean_absolute_difference_as_percent_of_the_mean_size": 4.1, "mean_absolute_difference_in_changes_between_members_as_percent_of_their_mean_size": 26.2}, "r²SCAN-D4 against ωB97M-V": {"on_each_member's_sign": {"agree": 10, "disagree": 0}, "on_each_pair's_order": {"agree": 37, "disagree": 2, "too_close_to_tell": 6}, "mean_difference": -0.377, "mean_absolute_difference_as_percent_of_the_mean_size": 4.9, "mean_absolute_difference_in_changes_between_members_as_percent_of_their_mean_size": 36.2}, "B2GP-PLYP-D3(BJ) against ωB97M-V": {"on_each_member's_sign": {"agree": 10, "disagree": 0}, "on_each_pair's_order": {"agree": 42, "disagree": 0, "too_close_to_tell": 3}, "mean_difference": -0.147, "mean_absolute_difference_as_percent_of_the_mean_size": 1.9, "mean_absolute_difference_in_changes_between_members_as_percent_of_their_mean_size": 7.2}, "CCSD(T) against ωB97M-V": {"on_each_member's_sign": {"agree": 10, "disagree": 0}, "on_each_pair's_order": {"agree": 41, "disagree": 1, "too_close_to_tell": 3}, "mean_difference": -0.13, "mean_absolute_difference_as_percent_of_the_mean_size": 2.0, "mean_absolute_difference_in_changes_between_members_as_percent_of_their_mean_size": 22.0}}}, {"quantity": "the adiabatic electron affinity, in eV", "methods_and_checks": ["Single points in PySCF, in a triple-zeta basis with diffuse functions (quadruple zeta for CCSD(T)), on ωB97X-D3(BJ) structures, with a shared spin–orbit shift and, unless the value is vertical, zero-point energy. A member may never have been made. Each ion has the lowest form that any start reached. Other isomers weren't searched for, and may lie lower. The check that follows covers only the members that are marked as within it. On 36 measured adiabatic electron affinities of transition metals' compounds (mostly oxides and carbonyls, with only two halides), ωB97M-V is off by a mean of 0.20 eV (9.8%), which passes the limit of 12% that was set beforehand, as do its trends."], "members": [{"member": "ReH (X = H)", "ωB97M-V": 0.74, "PBE0-D3(BJ)": 0.8, "r²SCAN-D4": 0.85, "B2GP-PLYP-D3(BJ)": 0.69, "CCSD(T)": 0.84}, {"member": "ReMe (X = Me)", "ωB97M-V": 0.52, "PBE0-D3(BJ)": 0.54, "r²SCAN-D4": 0.55, "B2GP-PLYP-D3(BJ)": 0.46, "CCSD(T)": 0.64}, {"member": "ReF (X = F)", "note": "The methods disagree on the spin of ReF: the septet is lower in r²SCAN-D4, by up to 0.07 eV. The relaxed ReF is taken as the quintet in every method. The spin–orbit shift, which is only rough for a transition metal's ions, is 0.31 eV for this value.", "ωB97M-V": 1.16, "PBE0-D3(BJ)": 1.19, "r²SCAN-D4": 1.23, "B2GP-PLYP-D3(BJ)": 1.16, "CCSD(T)": 1.32}, {"member": "ReCl (X = Cl)", "note": "The methods disagree on the spin of ReCl: in CCSD(T) the septet, at the anion's structure, is 0.11 eV below the relaxed quintet that is given, in electronic energy. The methods disagree on the spin of ReCl: the septet is lower in PBE0-D3(BJ) and r²SCAN-D4, by up to 0.31 eV. The relaxed ReCl is taken as the quintet in every method. The spin–orbit shift, which is only rough for a transition metal's ions, is 0.30 eV for this value. Its own record has more doubts.", "ωB97M-V": 1.55, "PBE0-D3(BJ)": 1.55, "r²SCAN-D4": 1.59, "B2GP-PLYP-D3(BJ)": 1.55, "CCSD(T)": 1.72}, {"member": "ReBr (X = Br)", "note": "The methods disagree on the spin of ReBr: the quintet is lower in ωB97M-V, by up to 0.07 eV. The relaxed ReBr is taken as the septet in every method.", "ωB97M-V": 2.05, "PBE0-D3(BJ)": 1.69, "r²SCAN-D4": 1.61, "B2GP-PLYP-D3(BJ)": 1.94, "CCSD(T)": 1.92}, {"member": "ReI (X = I)", "note": "The quintet of ReI lies too close to its septet to be sure of its spin.", "ωB97M-V": 2.12, "PBE0-D3(BJ)": 1.75, "r²SCAN-D4": 1.66, "B2GP-PLYP-D3(BJ)": 1.99, "CCSD(T)": 1.97}, {"member": "Re(NH2) (X = NH2, amido)", "note": "Re(NH2)⁻ keeps 1 imaginary mode, of up to 160i cm⁻¹, which pushing the atoms that way didn't remove.", "ωB97M-V": 0.67, "PBE0-D3(BJ)": 0.68, "r²SCAN-D4": 0.7, "B2GP-PLYP-D3(BJ)": 0.63, "CCSD(T)": 0.84}, {"member": "Re(NMe2) (X = NMe2, dimethylamido)", "ωB97M-V": 0.64, "PBE0-D3(BJ)": 0.65, "r²SCAN-D4": 0.67, "B2GP-PLYP-D3(BJ)": 0.57, "CCSD(T)": 0.78}, {"member": "Re(OH) (X = OH, hydroxo)", "ωB97M-V": 0.7, "PBE0-D3(BJ)": 0.72, "r²SCAN-D4": 0.74, "B2GP-PLYP-D3(BJ)": 0.68, "CCSD(T)": 0.87}, {"member": "Re(OMe) (X = OMe, methoxo)", "ωB97M-V": 0.91, "PBE0-D3(BJ)": 0.91, "r²SCAN-D4": 0.92, "B2GP-PLYP-D3(BJ)": 0.84, "CCSD(T)": 1.04}], "agreement": {"margin": 0.05, "all methods": {"on_each_member's_sign": {"agree": 10, "disagree": 0}, "on_each_pair's_order": {"agree": 39, "disagree": 0, "too_close_to_tell": 6}}, "PBE0-D3(BJ) against ωB97M-V": {"on_each_member's_sign": {"agree": 10, "disagree": 0}, "on_each_pair's_order": {"agree": 42, "disagree": 0, "too_close_to_tell": 3}, "mean_difference": -0.058, "mean_absolute_difference_as_percent_of_the_mean_size": 8.0, "mean_absolute_difference_in_changes_between_members_as_percent_of_their_mean_size": 22.4}, "r²SCAN-D4 against ωB97M-V": {"on_each_member's_sign": {"agree": 10, "disagree": 0}, "on_each_pair's_order": {"agree": 40, "disagree": 0, "too_close_to_tell": 5}, "mean_difference": -0.054, "mean_absolute_difference_as_percent_of_the_mean_size": 11.4, "mean_absolute_difference_in_changes_between_members_as_percent_of_their_mean_size": 29.4}, "B2GP-PLYP-D3(BJ) against ωB97M-V": {"on_each_member's_sign": {"agree": 10, "disagree": 0}, "on_each_pair's_order": {"agree": 41, "disagree": 0, "too_close_to_tell": 4}, "mean_difference": -0.055, "mean_absolute_difference_as_percent_of_the_mean_size": 5.0, "mean_absolute_difference_in_changes_between_members_as_percent_of_their_mean_size": 7.6}, "CCSD(T) against ωB97M-V": {"on_each_member's_sign": {"agree": 10, "disagree": 0}, "on_each_pair's_order": {"agree": 40, "disagree": 0, "too_close_to_tell": 5}, "mean_difference": 0.088, "mean_absolute_difference_as_percent_of_the_mean_size": 13.0, "mean_absolute_difference_in_changes_between_members_as_percent_of_their_mean_size": 18.1}}}, {"quantity": "the peak of the total cross section for ionisation by electrons, in Å²", "methods_and_checks": ["The binary-encounter-Bethe (BEB) model, on PySCF's Hartree–Fock orbitals with its threshold moved to DFT's ionisation energy, or on G₀W₀'s levels from ωB97X-D3(BJ). Both have core potentials beyond Ne. On 1 measured peak cross section of a transition metal's compound, BEB on Hartree–Fock's levels is off by 0.30 Å² (2.0%), but that is too few to judge."], "members": [{"member": "ReH (X = H)", "BEB on Hartree–Fock's levels": 6.25, "BEB on G₀W₀'s levels": 7.81}, {"member": "ReMe (X = Me)", "BEB on Hartree–Fock's levels": 8.91, "BEB on G₀W₀'s levels": 10.9}, {"member": "ReF (X = F)", "note": "The methods disagree on the spin of ReF: the septet is lower in r²SCAN-D4, by up to 0.07 eV. The relaxed ReF is taken as the quintet in every method.", "BEB on Hartree–Fock's levels": 5.98, "BEB on G₀W₀'s levels": 7.6}, {"member": "ReCl (X = Cl)", "note": "The methods disagree on the spin of ReCl: in CCSD(T) the septet, at the anion's structure, is 0.11 eV below the relaxed quintet that is given, in electronic energy. The methods disagree on the spin of ReCl: the septet is lower in PBE0-D3(BJ) and r²SCAN-D4, by up to 0.31 eV. The relaxed ReCl is taken as the quintet in every method.", "BEB on Hartree–Fock's levels": 8.42, "BEB on G₀W₀'s levels": 10.5}, {"member": "ReBr (X = Br)", "note": "The methods disagree on the spin of ReBr: the quintet is lower in ωB97M-V, by up to 0.07 eV. The relaxed ReBr is taken as the septet in every method.", "BEB on Hartree–Fock's levels": 9.63, "BEB on G₀W₀'s levels": 10.8}, {"member": "ReI (X = I)", "note": "The quintet of ReI lies too close to its septet to be sure of its spin.", "BEB on Hartree–Fock's levels": 11.0, "BEB on G₀W₀'s levels": 12.2}, {"member": "Re(NH2) (X = NH2, amido)", "BEB on Hartree–Fock's levels": 8.32, "BEB on G₀W₀'s levels": 10.4}, {"member": "Re(NMe2) (X = NMe2, dimethylamido)", "BEB on Hartree–Fock's levels": 13.4, "BEB on G₀W₀'s levels": 16.4}, {"member": "Re(OH) (X = OH, hydroxo)", "BEB on Hartree–Fock's levels": 7.13, "BEB on G₀W₀'s levels": 9.02}, {"member": "Re(OMe) (X = OMe, methoxo)", "BEB on Hartree–Fock's levels": 9.71, "BEB on G₀W₀'s levels": 12.0}], "agreement": {"BEB on G₀W₀'s levels against BEB on Hartree–Fock's levels": {"on_each_member's_sign": {"agree": 10, "disagree": 0}, "on_each_pair's_order": {"agree": 44, "disagree": 1}, "mean_difference": 1.89, "mean_absolute_difference_as_percent_of_the_mean_size": 21.3, "mean_absolute_difference_in_changes_between_members_as_percent_of_their_mean_size": 24.0}}}, {"quantity": "the mean static electronic polarisability, in Å³", "methods_and_checks": ["ωB97M-V without its VV10 term, in PySCF, with all electrons in x2c-TZVPPall and diffuse functions. The polarisability is the electronic part alone, from the dipole in small static fields. The check that follows covers only the members that are marked as within it. On 16 measured polarisabilities (of hydrides, halides, three metallocenes and OsO4), ωB97M-V is off by a mean of 0.31 Å³ (3.6%), which passes the limit of 6% that was set beforehand, as do its trends."], "members": [{"member": "ReH (X = H)", "ωB97M-V": 9.1}, {"member": "ReMe (X = Me)", "ωB97M-V": 11.2}, {"member": "ReF (X = F)", "note": "The methods disagree on the spin of ReF: the septet is lower in r²SCAN-D4, by up to 0.07 eV. The relaxed ReF is taken as the quintet in every method.", "ωB97M-V": 8.5}, {"member": "ReCl (X = Cl)", "note": "The methods disagree on the spin of ReCl: in CCSD(T) the septet, at the anion's structure, is 0.11 eV below the relaxed quintet that is given, in electronic energy. The methods disagree on the spin of ReCl: the septet is lower in PBE0-D3(BJ) and r²SCAN-D4, by up to 0.31 eV. The relaxed ReCl is taken as the quintet in every method.", "ωB97M-V": 10.7}, {"member": "ReBr (X = Br)", "note": "The methods disagree on the spin of ReBr: the quintet is lower in ωB97M-V, by up to 0.07 eV. The relaxed ReBr is taken as the septet in every method.", "ωB97M-V": 10.8}, {"member": "ReI (X = I)", "note": "The quintet of ReI lies too close to its septet to be sure of its spin.", "ωB97M-V": 13.0}, {"member": "Re(NH2) (X = NH2, amido)", "ωB97M-V": 10.7}, {"member": "Re(NMe2) (X = NMe2, dimethylamido)", "ωB97M-V": 14.9}, {"member": "Re(OH) (X = OH, hydroxo)", "ωB97M-V": 9.54}, {"member": "Re(OMe) (X = OMe, methoxo)", "ωB97M-V": 11.7}]}]}